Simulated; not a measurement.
{"formula": "Ti2FeGa", "space_group": "P4/mmm", "property": "electric field gradients and quadrupole couplings", "method": {"name": "r²SCAN", "program": "dft", "known_error": "In our tests on 74 crystals, none a known magnet or with a U, 83 quadrupole couplings lay typically 10% from the measured ones, but small ones can be far off, and in four salts with nearly degenerate d orbitals Fe's Mössbauer splittings were mostly 1.6 to 3 times too large."}, "notes": ["The gradients are for atoms at rest. Vzz is the tensor's principal value of largest size. A coupling is the size of eQVzz/h, for the isotope's tabulated quadrupole moment Q (Stone, IAEA, INDC(NDS)-0833, 2021).", "The gradients are those of the magnetic state, whose order, uneven filling of the orbitals or slight distortion can give a site a gradient or an asymmetry that the structure's symmetry forbids. Where it makes a site's atoms differ, the largest is given. An NQR line leaves out the hyperfine field of that order, which would split it.", "The remaining notes are on the crystal's structure and ground state.", "r²SCAN puts the magnetic metals Cr, Fe and Co too low in energy beside many of their compounds, so one that has been made can seem unstable, most of all where that element is among its competing phases.", "r²SCAN can give a metal moments that are too large, or that the real one lacks, and can choose the wrong order."], "caution": "Some of these results are doubtful; see the notes after them.", "structure": {"cell": {"a": 3.1, "c": 6.088}, "sites": [["Ti", "2g", 0, 0, 0.2306], ["Fe", "1c", 0.5, 0.5, 0], ["Ga", "1d", 0.5, 0.5, 0.5]], "relaxed_in": "r²SCAN", "starting_structure": "a calculated one from the Alexandria database"}, "values": {"sites": {"Ti": {"Vzz_1e21_V_per_m2": -0.03}, "Fe": {"Vzz_1e21_V_per_m2": 0.93, "asymmetry": 0.0}, "Ga": {"Vzz_1e21_V_per_m2": -3.31, "asymmetry": 0.0, "Vzz_axis": "along c (towards a neighbouring Fe)", "isotope": "69Ga", "quadrupole_coupling_size_MHz": 13.7, "highest_NQR_line_MHz": 6.84}}}, "ground_state": {"method": "r²SCAN", "program": "dft", "energy_above_hull_meV_per_atom": 31, "magnetic_order": "antiferromagnetic"}, "notes_on_the_results": {"notes": ["By Löwdin's projections, Ga's p orbital along the axis of Vzz holds 1.02 electrons, and the two across it 0.86 each on average. These counts move charge from anions to cations, so they compare only between sites with like neighbours, and to about 0.03 electron. In our tests an imbalance of under 0.2 electron followed the gradient poorly.", "At Ti and Fe, a coarser mesh of k-points may change the gradient by up to a quarter, or by 0.04 × 10²¹ V/m² where it is small.", "At Ti the asymmetry comes out as 0.00, and 49Ti's coupling and highest NQR line as 0.155 and 0.033 MHz. Only Vzz is given as a value, and it shows only that the gradient is near zero, since in a metal so small a one may be mostly the k-mesh's noise."]}, "run_times": {"this_property": ["r²SCAN single point with electric field gradients, 2 runs (8 atoms, spin-polarised): 26 s (1,600 k-points) and 36 s (3,380 k-points) on 16 vCPUs (AMD EPYC).", "r²SCAN single point (8 atoms, 1,800 k-points, spin-polarised): 29 s on 16 vCPUs (AMD EPYC).", "Together these used 24 vCPU-minutes."]}}